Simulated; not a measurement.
{"material": "NbH₂ on In₂AsP(110)", "family": "metallic compounds on III–V and II–VI semiconductors", "design": {"semiconductor": "In2AsP", "face": "(110)", "contact": "NbH2"}, "name": "NbH₂ on In₂AsP(110)", "semiconductor": "In2AsP", "semiconductor_face": "(110)", "contact": "NbH2", "contact_structure": "relaxed from COD 9009022", "contact_space_group": "Fm-3m", "spin": "none, so any magnetic order is left out", "terminating_element": null, "segregated_element": null, "method": "Periodic cells of alternating semiconductor and contact, each with two interfaces and its own orientation of the contact, which takes the strain. The learned potential PET-MAD chose each cell's endings and arrangement. Our DFT code then relaxed all but the semiconductor's middle in r²SCAN (PAW, 480 eV). A barrier joins r²SCAN's Fermi level to the bulk's HSE06 band edges through the electrostatic potential in that middle, with spin–orbit coupling in the valence edge. It and the interface energy are means of the cell's two interfaces. The interface energy is against the bulk semiconductor and the strained contact, whose strain energy is the learned potential's, at the chemical potentials given, which are in the middle of any range that is left free, and against the pure element for any added atoms. That with no reservoir has each cell at the potentials that favour it least, of those that the two crystals allow with the difference between the two mixed elements held as given. A relaxation has settled once its forces are under 0.12 eV/Å and the next step promises under 0.03 eV, or once they are under 0.35 eV/Å and two steps have gained under 0.03 eV.", "check_against_measurements": {"summary": "This method failed its comparison with measurements on such contacts. Against 47 published barriers of cleanly laid contacts on III–V crystals, nearly all pure metals and two on an antimony-covered face, it was 0.30 eV off (root mean square), and 0.19 eV too low on average. The difference between two contacts on one crystal was 0.22 eV off, which is worse than the 0.17 eV of predicting none, though the difference between two semiconductors under one metal did beat that. These compounds, the ordered alloys and interface energies are unchecked. So these values are this method's, and aren't known to be a real contact's.", "properties": {}}, "notes": ["arsenic's chemical potential is against its layers as r²SCAN relaxed them, which lie much further apart than in grey arsenic", "every interface is clean and at 0 K; the search lets the outer 3 to 4 Å of each crystal mix, which for a reactive metal can take up most or all of the contact, as that may be only 11 Å thick", "the search is short and can miss the lowest arrangement, and the barriers have no image lowering or band bending", "the k-mesh is shifted to leave out the zone's centre, so states at a band's very edge aren't sampled; a negative barrier means that the Fermi level lies in the band, and its size is rough", "VASP supplied the band edges' small steps from the k-mesh to the true extrema, and the spin–orbit shift", "the two mixed elements' chemical potentials differ as the energies of formation of InAs and InP do, or as nearly as the contact allows", "In₂AsP is an ordered crystal, which stands for the alloy with equal parts"], "caution": "Some of these results are doubtful; see the notes after them.", "electron_barrier_eV": -0.21, "hole_barrier_eV": 0.96, "hse06_band_gap_eV": 0.75, "interface_energy_J_per_m2": 0.98, "interface_energy_with_no_reservoir_J_per_m2": 1.42, "values_are": "means over the cells", "cells_without_a_result": 0, "barrier_standard_error_eV": 0.1, "barrier_standard_error_is": "from the 0.14 eV by which such a contact's cells usually scatter", "chemical_potentials_against_the_elements_eV": {"In": -0.37, "As": -0.39, "P": -0.37, "Nb": -0.41, "H": -0.2}, "cells": [{"contact_face": "(100)", "contact_strains_percent": [-0.9, -6.7], "area_angstrom2": 76.5, "formula": "H81As21In42Nb48P24", "electron_barrier_eV": -0.22, "hole_barrier_eV": 0.97, "interface_energy_J_per_m2": 0.99, "rough_electron_barriers_at_the_semiconductors_upper_and_lower_faces_from_the_field_in_its_middle_eV": [-0.12, -0.32], "k_mesh": [4, 2, 1], "largest_force_eV_per_angstrom": 0.111, "relaxation_settled": true, "thickest_mixed_layer_angstrom": 0.0, "contact_atoms": 129, "contact_atoms_over_3.6_angstrom_from_the_semiconductors": 86, "structure_from_the_learned_potential": {"lattice_angstrom": [[0.0, 6.001, 0.0], [-12.744, 0.0, 0.0], [5.819, -1.41, 43.835]], "species": ["Nb", "Nb", "Nb", "Nb", "Nb", "Nb", "Nb", "Nb", "H", "H", "H", "H", "H", "H", "H", "H", "H", "H", "H", "H", "H", "H", "H", "Nb", "Nb", "Nb", "Nb", "Nb", "Nb", "Nb", "Nb", "H", "H", "P", "As", "As", "As", "In", "In", "In", "In", "In", "In", "P", "P", "P", "As", "As", "As", "In", "In", "In", "In", "P", "P", "In", "In", "P", "As", "As", "As", "In", "In", "In", "In", "P", "In", "P", "In", "P", "As", "As", "As", "In", "In", "In", "In", "P", "In", "P", "In", "P", "As", "As", "As", "In", "In", "In", "In", "P", "In", "P", "In", "P", "As", "As", "As", "In", "In", "In", "In", "In", "In", "P", "P", "P", "As", "As", "As", "In", "In", "In", "In", "In", "In", "P", "P", "P", "P", "P", "Nb", "Nb", "Nb", "Nb", "Nb", "Nb", "Nb", "Nb", "H", "H", "H", "H", "H", "H", "H", "H", "H", "H", "H", "H", "H", "H", "H", "H", "Nb", "Nb", "Nb", "Nb", "Nb", "Nb", "Nb", "Nb", "H", "H", "H", "H", "H", "H", "H", "H", "H", "H", "H", "H", "H", "H", "H", "H", "Nb", "Nb", "Nb", "Nb", "Nb", "Nb", "Nb", "Nb", "H", "H", "H", "H", "H", "H", "H", "H", "H", "H", "H", "H", "H", "H", "H", "H", "Nb", "Nb", "Nb", "Nb", "Nb", "Nb", "Nb", "Nb", "H", "H", "H", "H", "H", "H", "H", "H", "H", "H", "H", "H", "H", "H", "H", "H"], "cartesian_positions_angstrom": [[-6.362, 5.294, -18.367], [-3.177, 5.302, -18.336], [-9.548, 5.305, -18.336], [-6.363, 2.289, -18.329], [0.009, 2.356, -18.306], [-9.541, 2.312, -18.314], [-3.187, 2.312, -18.315], [0.01, 5.303, -18.292], [-1.594, 5.307, -17.201], [-11.13, 5.302, -17.201], [-7.949, 5.27, -17.222], [-4.776, 5.271, -17.222], [-1.57, 2.3, -17.164], [-11.155, 2.3, -17.162], [-7.95, 2.268, -17.14], [-4.775, 2.269, -17.14], [-9.54, 0.8, -17.085], [-6.36, 0.78, -17.102], [-3.178, 0.799, -17.084], [-6.36, 3.796, -17.101], [-9.557, 3.81, -17.064], [-3.164, 3.808, -17.064], [0.011, 0.846, -17.056], [-1.512, 3.851, -15.919], [-11.209, 3.848, -15.916], [-1.596, 0.744, -15.881], [-11.122, 0.739, -15.882], [-7.933, 3.832, -15.879], [-4.787, 3.834, -15.878], [-7.944, 0.684, -15.873], [-4.773, 0.685, -15.873], [-11.452, 2.298, -14.717], [-1.258, 2.303, -14.719], [-6.36, 5.3, -14.484], [0.015, 5.326, -14.326], [-3.195, 5.277, -14.253], [-9.522, 5.27, -14.253], [-9.512, 2.388, -13.822], [-3.202, 2.397, -13.82], [-6.357, 2.37, -13.815], [0.011, 0.225, -11.817], [-4.137, 5.883, -11.649], [-8.587, 5.879, -11.648], [-2.191, 1.58, -11.604], [-10.528, 1.578, -11.603], [-6.361, 1.246, -11.55], [0.007, 4.6, -9.682], [-8.465, 4.41, -9.52], [-4.262, 4.411, -9.523], [-6.364, 2.842, -9.54], [-2.078, 3.001, -9.492], [-10.652, 3.003, -9.493], [0.003, 0.033, -7.444], [-2.105, 1.495, -7.433], [-10.632, 1.496, -7.435], [-4.239, 0.051, -7.424], [-8.5, 0.052, -7.422], [-6.368, 1.469, -7.404], [-8.496, 4.501, -5.309], [-4.248, 4.501, -5.309], [-12.744, 4.501, -5.309], [-10.62, 2.953, -5.309], [-6.372, 2.953, -5.309], [-2.124, 2.953, -5.309], [-8.496, 0.047, -3.186], [-10.62, 1.5, -3.186], [-4.248, 0.047, -3.186], [-6.372, 1.5, -3.186], [-12.744, 0.047, -3.186], [-2.124, 1.5, -3.186], [-8.496, 4.501, -1.062], [-4.248, 4.501, -1.062], [-12.744, 4.501, -1.062], [-10.62, 2.953, -1.062], [-6.372, 2.953, -1.062], [-2.124, 2.953, -1.062], [-8.496, 0.047, 1.062], [-10.62, 1.5, 1.062], [-4.248, 0.047, 1.062], [-6.372, 1.5, 1.062], [-12.744, 0.047, 1.062], [-2.124, 1.5, 1.062], [-8.496, 4.501, 3.186], [-4.248, 4.501, 3.186], [-12.744, 4.501, 3.186], [-10.62, 2.953, 3.186], [-6.372, 2.953, 3.186], [-2.124, 2.953, 3.186], [-8.496, 0.047, 5.309], [-10.62, 1.5, 5.309], [-4.248, 0.047, 5.309], [-6.372, 1.5, 5.309], [-12.744, 0.047, 5.309], [-2.124, 1.5, 5.309], [-8.498, 4.466, 7.403], [-0.01, 4.488, 7.427], [-4.24, 4.488, 7.427], [-2.126, 2.945, 7.438], [-10.622, 2.937, 7.442], [-6.374, 2.939, 7.442], [-4.212, 0.108, 9.475], [-0.048, 0.104, 9.478], [-8.502, 5.948, 9.544], [-6.392, 1.412, 9.55], [-10.612, 1.411, 9.553], [-2.128, 1.599, 9.661], [-8.498, 4.191, 11.517], [-4.322, 4.558, 11.573], [-12.679, 4.56, 11.581], [-10.756, 2.768, 11.713], [-6.245, 2.764, 11.712], [-2.129, 3.09, 11.848], [-8.499, 5.42, 13.793], [-5.364, 5.446, 13.798], [-11.629, 5.439, 13.81], [-11.634, 2.35, 14.334], [-5.361, 2.356, 14.334], [-2.127, 2.364, 14.348], [-8.498, 2.303, 14.443], [-2.127, 5.374, 14.496], [-3.692, 0.923, 15.735], [-0.566, 0.921, 15.736], [-3.686, 3.804, 15.741], [-0.57, 3.805, 15.742], [-6.922, 3.716, 15.824], [-10.072, 3.713, 15.827], [-10.104, 0.885, 15.84], [-6.893, 0.884, 15.837], [-11.711, 3.85, 16.999], [-5.291, 3.853, 16.999], [-11.723, 0.868, 17.004], [-5.28, 0.872, 17.004], [-2.131, 0.87, 17.007], [-2.129, 3.896, 17.01], [-8.498, 0.863, 17.041], [-8.498, 3.843, 17.058], [-0.544, 5.368, 17.059], [-3.716, 5.368, 17.058], [-10.084, 5.309, 17.089], [-6.914, 5.31, 17.087], [-3.726, 2.365, 17.087], [-0.533, 2.366, 17.088], [-6.908, 2.321, 17.184], [-10.092, 2.32, 17.187], [-2.132, 2.387, 18.231], [-5.312, 5.366, 18.24], [-11.691, 5.362, 18.241], [-8.5, 5.357, 18.267], [-11.712, 2.364, 18.271], [-5.292, 2.367, 18.271], [-2.134, 5.385, 18.276], [-8.5, 2.356, 18.314], [-0.529, 5.383, 19.426], [-10.102, 5.374, 19.433], [-6.899, 5.38, 19.436], [-3.735, 5.388, 19.432], [-0.557, 2.385, 19.439], [-10.114, 2.376, 19.459], [-6.887, 2.381, 19.46], [-3.706, 2.388, 19.445], [-11.691, 0.852, 19.525], [-8.501, 0.841, 19.553], [-5.318, 0.856, 19.525], [-2.139, 0.897, 19.527], [-11.691, 3.876, 19.528], [-8.501, 3.876, 19.551], [-5.319, 3.88, 19.526], [-2.139, 3.872, 19.529], [-10.102, 3.884, 20.683], [-6.905, 3.89, 20.685], [-3.734, 3.893, 20.676], [-0.545, 3.889, 20.67], [-10.103, 0.871, 20.683], [-6.903, 0.878, 20.686], [-3.734, 0.886, 20.676], [-0.544, 0.882, 20.666], [-11.697, 3.888, 21.836], [-8.503, 3.896, 21.849], [-5.319, 3.901, 21.852], [-2.137, 3.889, 21.835], [-11.698, 0.884, 21.831], [-8.504, 0.893, 21.846], [-5.317, 0.898, 21.85], [-2.136, 0.892, 21.829], [-10.088, 5.379, 21.942], [-6.914, 5.385, 21.942], [-3.742, 5.39, 21.936], [-0.542, 5.387, 21.927], [-10.095, 2.378, 21.935], [-6.913, 2.386, 21.94], [-3.734, 2.389, 21.931], [-0.547, 2.384, 21.922], [-8.506, 2.395, 23.102], [-5.324, 2.399, 23.103], [-2.14, 2.386, 23.086], [-11.696, 2.382, 23.083], [-8.499, 5.402, 23.108], [-5.331, 5.406, 23.107], [-2.143, 5.399, 23.082], [-11.69, 5.395, 23.087], [-10.107, 2.387, 24.239], [-6.914, 2.418, 24.253], [-3.725, 2.389, 24.242], [-0.545, 2.366, 24.224], [-10.101, 5.404, 24.247], [-6.915, 5.418, 24.271], [-3.728, 5.406, 24.246], [-0.545, 5.397, 24.222], [-8.498, 3.898, 24.343], [-5.329, 3.902, 24.343], [-2.143, 3.893, 24.309], [-11.685, 3.886, 24.31], [-8.511, 0.901, 24.354], [-5.319, 0.904, 24.354], [-2.136, 0.889, 24.334], [-11.694, 0.888, 24.334]]}, "structure_relaxed_in_r2scan": {"lattice_angstrom": [[0.0, 6.001, 0.0], [-12.744, 0.0, 0.0], [5.82, -1.391, 43.647]], "species": ["Nb", "Nb", "Nb", "Nb", "Nb", "Nb", "Nb", "Nb", "H", "H", "H", "H", "H", "H", "H", "H", "H", "H", "H", "H", "H", "H", "H", "Nb", "Nb", "Nb", "Nb", "Nb", "Nb", "Nb", "Nb", "H", "H", "P", "As", "As", "As", "In", "In", "In", "In", "In", "In", "P", "P", "P", "As", "As", "As", "In", "In", "In", "In", "P", "P", "In", "In", "P", "As", "As", "As", "In", "In", "In", "In", "P", "In", "P", "In", "P", "As", "As", "As", "In", "In", "In", "In", "P", "In", "P", "In", "P", "As", "As", "As", "In", "In", "In", "In", "P", "In", "P", "In", "P", "As", "As", "As", "In", "In", "In", "In", "In", "In", "P", "P", "P", "As", "As", "As", "In", "In", "In", "In", "In", "In", "P", "P", "P", "P", "P", "Nb", "Nb", "Nb", "Nb", "Nb", "Nb", "Nb", "Nb", "H", "H", "H", "H", "H", "H", "H", "H", "H", "H", "H", "H", "H", "H", "H", "H", "Nb", "Nb", "Nb", "Nb", "Nb", "Nb", "Nb", "Nb", "H", "H", "H", "H", "H", "H", "H", "H", "H", "H", "H", "H", "H", "H", "H", "H", "Nb", "Nb", "Nb", "Nb", "Nb", "Nb", "Nb", "Nb", "H", "H", "H", "H", "H", "H", "H", "H", "H", "H", "H", "H", "H", "H", "H", "H", "Nb", "Nb", "Nb", "Nb", "Nb", "Nb", "Nb", "Nb", "H", "H", "H", "H", "H", "H", "H", "H", "H", "H", "H", "H", "H", "H", "H", "H"], "cartesian_positions_angstrom": [[-6.36, 5.224, -18.265], [-3.174, 5.238, -18.261], [-9.551, 5.238, -18.248], [-6.364, 2.235, -18.321], [0.011, 2.277, -18.298], [-9.548, 2.239, -18.325], [-3.177, 2.241, -18.332], [0.007, 5.229, -18.227], [-1.575, 5.244, -17.137], [-11.153, 5.245, -17.136], [-7.952, 5.222, -17.164], [-4.77, 5.222, -17.164], [-1.565, 2.275, -17.141], [-11.162, 2.27, -17.14], [-7.956, 2.227, -17.116], [-4.77, 2.227, -17.122], [-9.544, 0.762, -17.031], [-6.362, 0.749, -17.049], [-3.182, 0.759, -17.038], [-6.363, 3.71, -17.03], [-9.588, 3.721, -17.02], [-3.14, 3.726, -17.026], [0.008, 0.784, -17.05], [-1.514, 3.792, -15.897], [-11.218, 3.79, -15.902], [-1.577, 0.723, -15.898], [-11.152, 0.721, -15.899], [-7.968, 3.788, -15.878], [-4.756, 3.782, -15.883], [-7.939, 0.649, -15.885], [-4.785, 0.655, -15.886], [-11.463, 2.255, -14.703], [-1.269, 2.255, -14.699], [-6.358, 5.171, -14.383], [0.008, 5.294, -14.325], [-3.218, 5.266, -14.237], [-9.514, 5.27, -14.235], [-9.545, 2.373, -13.825], [-3.19, 2.373, -13.823], [-6.367, 2.326, -13.84], [0.001, 0.199, -11.846], [-4.186, 5.888, -11.676], [-8.559, 5.894, -11.672], [-2.215, 1.561, -11.603], [-10.529, 1.565, -11.605], [-6.37, 1.304, -11.531], [0.0, 4.597, -9.678], [-8.47, 4.436, -9.52], [-4.272, 4.436, -9.52], [-6.371, 2.872, -9.526], [-2.098, 3.007, -9.513], [-10.644, 3.008, -9.513], [0.0, 0.03, -7.458], [-2.106, 1.505, -7.431], [-10.638, 1.505, -7.431], [-4.237, 0.057, -7.434], [-8.506, 0.057, -7.434], [-6.372, 1.476, -7.395], [-8.496, 4.501, -5.309], [-4.248, 4.501, -5.309], [-12.744, 4.501, -5.309], [-10.62, 2.953, -5.309], [-6.372, 2.953, -5.309], [-2.124, 2.953, -5.309], [-8.496, 0.047, -3.186], [-10.62, 1.5, -3.186], [-4.248, 0.047, -3.186], [-6.372, 1.5, -3.186], [-12.744, 0.047, -3.186], [-2.124, 1.5, -3.186], [-8.496, 4.501, -1.062], [-4.248, 4.501, -1.062], [-12.744, 4.501, -1.062], [-10.62, 2.953, -1.062], [-6.372, 2.953, -1.062], [-2.124, 2.953, -1.062], [-8.496, 0.047, 1.062], [-10.62, 1.5, 1.062], [-4.248, 0.047, 1.062], [-6.372, 1.5, 1.062], [-12.744, 0.047, 1.062], [-2.124, 1.5, 1.062], [-8.496, 4.501, 3.186], [-4.248, 4.501, 3.186], [-12.744, 4.501, 3.186], [-10.62, 2.953, 3.186], [-6.372, 2.953, 3.186], [-2.124, 2.953, 3.186], [-8.496, 0.047, 5.309], [-10.62, 1.5, 5.309], [-4.248, 0.047, 5.309], [-6.372, 1.5, 5.309], [-12.744, 0.047, 5.309], [-2.124, 1.5, 5.309], [-8.498, 4.492, 7.405], [-0.017, 4.512, 7.436], [-4.235, 4.512, 7.436], [-2.126, 2.95, 7.461], [-10.624, 2.966, 7.445], [-6.372, 2.965, 7.446], [-4.212, 0.143, 9.5], [-0.043, 0.144, 9.499], [-8.499, 5.987, 9.553], [-6.392, 1.455, 9.541], [-10.606, 1.453, 9.539], [-2.128, 1.642, 9.694], [-8.503, 4.248, 11.513], [-4.36, 4.584, 11.581], [-12.644, 4.582, 11.578], [-10.734, 2.775, 11.739], [-6.269, 2.778, 11.742], [-2.131, 3.17, 11.919], [-8.503, 5.408, 13.831], [-5.333, 5.449, 13.848], [-11.672, 5.445, 13.844], [-11.623, 2.325, 14.35], [-5.386, 2.327, 14.352], [-2.131, 2.367, 14.396], [-8.506, 2.272, 14.397], [-2.128, 5.35, 14.463], [-3.658, 0.896, 15.777], [-0.607, 0.898, 15.775], [-3.664, 3.808, 15.81], [-0.598, 3.809, 15.811], [-6.942, 3.729, 15.889], [-10.071, 3.727, 15.888], [-10.081, 0.885, 15.892], [-6.932, 0.887, 15.895], [-11.713, 3.854, 16.986], [-5.297, 3.856, 16.985], [-11.733, 0.822, 16.99], [-5.277, 0.823, 16.989], [-2.133, 0.81, 17.004], [-2.131, 3.899, 17.012], [-8.506, 0.804, 17.052], [-8.506, 3.836, 17.052], [-0.552, 5.355, 17.072], [-3.713, 5.355, 17.072], [-10.1, 5.309, 17.11], [-6.912, 5.311, 17.11], [-3.735, 2.348, 17.082], [-0.531, 2.347, 17.082], [-6.915, 2.324, 17.176], [-10.096, 2.321, 17.176], [-2.133, 2.347, 18.172], [-5.303, 5.338, 18.296], [-11.707, 5.335, 18.301], [-8.508, 5.326, 18.309], [-11.692, 2.339, 18.256], [-5.32, 2.339, 18.255], [-2.131, 5.349, 18.309], [-8.505, 2.32, 18.271], [-0.546, 5.346, 19.405], [-10.11, 5.337, 19.395], [-6.902, 5.339, 19.39], [-3.721, 5.349, 19.402], [-0.558, 2.342, 19.364], [-10.106, 2.333, 19.39], [-6.904, 2.332, 19.387], [-3.71, 2.343, 19.364], [-11.694, 0.852, 19.499], [-8.506, 0.836, 19.5], [-5.317, 0.853, 19.495], [-2.135, 0.884, 19.479], [-11.695, 3.825, 19.493], [-8.507, 3.818, 19.497], [-5.316, 3.827, 19.488], [-2.135, 3.814, 19.47], [-10.105, 3.841, 20.611], [-6.905, 3.841, 20.606], [-3.729, 3.845, 20.61], [-0.542, 3.842, 20.614], [-10.1, 0.833, 20.624], [-6.909, 0.833, 20.62], [-3.73, 0.846, 20.63], [-0.54, 0.844, 20.628], [-11.695, 3.841, 21.772], [-8.504, 3.846, 21.77], [-5.319, 3.848, 21.768], [-2.137, 3.846, 21.768], [-11.693, 0.836, 21.774], [-8.504, 0.837, 21.776], [-5.319, 0.837, 21.776], [-2.135, 0.837, 21.773], [-10.096, 5.34, 21.873], [-6.911, 5.34, 21.869], [-3.733, 5.345, 21.869], [-0.542, 5.346, 21.867], [-10.098, 2.337, 21.866], [-6.912, 2.339, 21.863], [-3.727, 2.345, 21.87], [-0.544, 2.34, 21.875], [-8.507, 2.347, 23.02], [-5.319, 2.346, 23.02], [-2.139, 2.344, 23.027], [-11.689, 2.338, 23.027], [-8.5, 5.34, 23.026], [-5.322, 5.339, 23.019], [-2.136, 5.339, 23.015], [-11.696, 5.338, 23.014], [-10.096, 2.368, 24.14], [-6.913, 2.376, 24.151], [-3.732, 2.37, 24.147], [-0.541, 2.354, 24.142], [-10.098, 5.328, 24.138], [-6.913, 5.34, 24.166], [-3.73, 5.324, 24.146], [-0.544, 5.327, 24.145], [-8.498, 3.843, 24.268], [-5.33, 3.844, 24.269], [-2.14, 3.846, 24.265], [-11.689, 3.843, 24.257], [-8.499, 0.852, 24.238], [-5.326, 0.85, 24.236], [-2.136, 0.837, 24.236], [-11.696, 0.836, 24.234]]}}, {"contact_face": "(100)", "contact_strains_percent": [5.7, -6.7], "area_angstrom2": 102.0, "formula": "H100As32In52Nb60P24", "electron_barrier_eV": -0.19, "hole_barrier_eV": 0.94, "interface_energy_J_per_m2": 0.98, "k_mesh": [4, 2, 1], "largest_force_eV_per_angstrom": 0.104, "relaxation_settled": true, "thickest_mixed_layer_angstrom": 0.0, "contact_atoms": 160, "contact_atoms_over_3.6_angstrom_from_the_semiconductors": 102, "structure_from_the_learned_potential": {"lattice_angstrom": [[0.0, 6.001, 0.0], [-16.992, 0.0, 0.0], [-6.814, -0.814, 41.207]], "species": ["Nb", "Nb", "Nb", "Nb", "Nb", "Nb", "Nb", "Nb", "Nb", "Nb", "H", "H", "H", "H", "H", "H", "H", "H", "H", "H", "H", "H", "H", "H", "H", "H", "H", "H", "H", "H", "Nb", "Nb", "Nb", "Nb", "Nb", "Nb", "Nb", "Nb", "Nb", "Nb", "As", "As", "As", "As", "As", "As", "In", "In", "In", "In", "In", "In", "P", "In", "In", "P", "P", "P", "As", "As", "As", "As", "In", "In", "In", "In", "In", "P", "P", "In", "In", "In", "P", "P", "As", "As", "As", "As", "In", "In", "In", "In", "In", "P", "In", "P", "In", "P", "In", "P", "As", "As", "As", "As", "In", "In", "In", "In", "In", "P", "In", "P", "In", "P", "In", "P", "As", "As", "As", "As", "In", "In", "In", "In", "In", "P", "In", "P", "In", "P", "In", "P", "In", "In", "In", "In", "As", "As", "As", "As", "P", "P", "In", "In", "P", "P", "In", "In", "In", "In", "In", "In", "As", "As", "As", "As", "As", "As", "Nb", "Nb", "Nb", "Nb", "Nb", "Nb", "Nb", "Nb", "Nb", "Nb", "H", "H", "H", "H", "H", "H", "H", "H", "H", "H", "H", "H", "H", "H", "H", "H", "H", "H", "H", "H", "Nb", "Nb", "Nb", "Nb", "Nb", "Nb", "Nb", "Nb", "Nb", "Nb", "H", "H", "H", "H", "H", "H", "H", "H", "H", "H", "H", "H", "H", "H", "H", "H", "H", "H", "H", "H", "Nb", "Nb", "Nb", "Nb", "Nb", "Nb", "Nb", "Nb", "Nb", "Nb", "H", "H", "H", "H", "H", "H", "H", "H", "H", "H", "H", "H", "H", "H", "H", "H", "H", "H", "H", "H", "Nb", "Nb", "Nb", "Nb", "Nb", "Nb", "Nb", "Nb", "Nb", "Nb", "H", "H", "H", "H", "H", "H", "H", "H", "H", "H", "H", "H", "H", "H", "H", "H", "H", "H", "H", "H"], "cartesian_positions_angstrom": [[-4.241, 2.22, -18.255], [-11.032, 5.146, -18.22], [-14.436, 5.14, -18.221], [-11.04, 2.136, -18.199], [-14.431, 2.13, -18.202], [-7.633, 5.194, -18.206], [-0.845, 5.19, -18.208], [-0.832, 2.179, -18.189], [-7.646, 2.188, -18.189], [-4.24, 5.222, -18.212], [-12.735, 5.183, -17.178], [-9.341, 5.224, -17.164], [-16.129, 5.223, -17.166], [-5.945, 5.274, -17.136], [-2.533, 5.276, -17.14], [-12.736, 2.154, -17.103], [-5.938, 2.276, -17.115], [-2.542, 2.274, -17.116], [-9.344, 2.202, -17.084], [-16.127, 2.201, -17.086], [-4.239, 3.711, -16.974], [-4.24, 0.737, -16.962], [-14.425, 0.635, -16.938], [-11.037, 0.64, -16.937], [-11.017, 3.645, -16.938], [-14.448, 3.64, -16.939], [-7.616, 3.692, -16.924], [-0.857, 3.687, -16.927], [-7.65, 0.699, -16.915], [-0.824, 0.692, -16.913], [-12.733, 3.735, -15.868], [-9.313, 3.799, -15.836], [-16.153, 3.798, -15.84], [-12.731, 0.596, -15.827], [-5.932, 0.736, -15.83], [-2.547, 0.736, -15.831], [-16.112, 0.633, -15.816], [-9.351, 0.632, -15.815], [-2.562, 3.836, -15.819], [-5.912, 3.833, -15.814], [-4.232, 2.292, -14.425], [-4.236, 5.268, -14.341], [-11.08, 5.162, -14.277], [-14.386, 5.16, -14.281], [-7.66, 5.27, -14.269], [-0.809, 5.269, -14.272], [-0.854, 2.342, -13.886], [-7.606, 2.348, -13.879], [-14.45, 2.276, -13.861], [-11.0, 2.278, -13.861], [-4.238, 0.371, -11.883], [-12.731, 5.818, -11.731], [-1.958, 1.611, -11.63], [-8.45, 5.943, -11.617], [-0.025, 5.946, -11.618], [-6.516, 1.607, -11.625], [-10.648, 1.346, -11.526], [-14.812, 1.345, -11.526], [-4.241, 4.647, -9.741], [-12.734, 4.384, -9.559], [-8.518, 4.44, -9.511], [-16.952, 4.44, -9.512], [-2.16, 3.038, -9.518], [-6.322, 3.035, -9.515], [-10.615, 2.874, -9.49], [-14.856, 2.875, -9.492], [-4.244, 0.024, -7.467], [-6.342, 1.516, -7.446], [-2.146, 1.518, -7.448], [-12.741, 6.012, -7.445], [-0.022, 0.067, -7.417], [-8.468, 0.066, -7.416], [-10.619, 1.454, -7.391], [-14.861, 1.454, -7.392], [-12.744, 4.501, -5.309], [-8.496, 4.501, -5.309], [-4.248, 4.501, -5.309], [-16.992, 4.501, -5.309], [-14.868, 2.953, -5.309], [-10.62, 2.953, -5.309], [-6.372, 2.953, -5.309], [-2.124, 2.953, -5.309], [-12.744, 0.047, -3.186], [-14.868, 1.5, -3.186], [-8.496, 0.047, -3.186], [-10.62, 1.5, -3.186], [-4.248, 0.047, -3.186], [-6.372, 1.5, -3.186], [-16.992, 0.047, -3.186], [-2.124, 1.5, -3.186], [-12.744, 4.501, -1.062], [-8.496, 4.501, -1.062], [-4.248, 4.501, -1.062], [-16.992, 4.501, -1.062], [-14.868, 2.953, -1.062], [-10.62, 2.953, -1.062], [-6.372, 2.953, -1.062], [-2.124, 2.953, -1.062], [-12.744, 0.047, 1.062], [-14.868, 1.5, 1.062], [-8.496, 0.047, 1.062], [-10.62, 1.5, 1.062], [-4.248, 0.047, 1.062], [-6.372, 1.5, 1.062], [-16.992, 0.047, 1.062], [-2.124, 1.5, 1.062], [-12.744, 4.501, 3.186], [-8.496, 4.501, 3.186], [-4.248, 4.501, 3.186], [-16.992, 4.501, 3.186], [-14.868, 2.953, 3.186], [-10.62, 2.953, 3.186], [-6.372, 2.953, 3.186], [-2.124, 2.953, 3.186], [-12.744, 0.047, 5.309], [-14.868, 1.5, 5.309], [-8.496, 0.047, 5.309], [-10.62, 1.5, 5.309], [-4.248, 0.047, 5.309], [-6.372, 1.5, 5.309], [-16.992, 0.047, 5.309], [-2.124, 1.5, 5.309], [-14.824, 3.035, 7.373], [-10.673, 3.033, 7.374], [-6.364, 2.909, 7.407], [-2.14, 2.904, 7.411], [-0.03, 4.443, 7.412], [-8.475, 4.444, 7.413], [-4.251, 4.422, 7.439], [-12.747, 4.657, 7.591], [-2.174, 1.349, 9.423], [-6.338, 1.358, 9.421], [-8.547, 5.967, 9.504], [-16.959, 5.958, 9.507], [-15.026, 1.622, 9.501], [-10.479, 1.628, 9.506], [-4.263, 5.823, 9.629], [-12.752, 0.374, 9.751], [-16.127, 2.36, 11.754], [-2.53, 2.278, 11.749], [-5.966, 2.277, 11.751], [-9.363, 2.362, 11.762], [-16.169, 5.287, 12.152], [-9.318, 5.292, 12.15], [-2.595, 5.168, 12.168], [-5.897, 5.171, 12.166], [-12.747, 5.294, 12.22], [-12.745, 2.317, 12.301], [-14.425, 3.855, 13.691], [-11.071, 3.86, 13.69], [-0.867, 0.641, 13.707], [-7.628, 0.646, 13.708], [-11.055, 0.766, 13.709], [-14.44, 0.76, 13.71], [-0.832, 3.8, 13.716], [-4.246, 0.6, 13.732], [-7.668, 3.806, 13.714], [-4.25, 3.735, 13.755], [-9.338, 0.852, 14.799], [-16.157, 0.841, 14.804], [-16.129, 3.835, 14.805], [-9.366, 3.846, 14.802], [-5.966, 3.803, 14.82], [-2.535, 3.794, 14.822], [-2.552, 0.789, 14.842], [-5.944, 0.798, 14.84], [-12.747, 0.88, 14.847], [-12.749, 3.853, 14.847], [-0.853, 2.237, 14.98], [-7.65, 2.246, 14.979], [-11.055, 2.324, 14.993], [-14.441, 2.318, 14.995], [-4.25, 2.186, 15.011], [-11.042, 5.313, 15.016], [-14.454, 5.306, 15.017], [-0.859, 5.239, 15.054], [-7.644, 5.245, 15.052], [-4.251, 5.195, 15.077], [-12.748, 5.375, 16.085], [-16.14, 2.345, 16.071], [-9.357, 2.356, 16.068], [-16.139, 5.346, 16.085], [-9.355, 5.358, 16.081], [-5.958, 2.311, 16.093], [-2.546, 2.3, 16.094], [-2.547, 5.3, 16.11], [-5.954, 5.31, 16.109], [-12.749, 2.373, 16.13], [-14.446, 5.516, 17.155], [-11.048, 5.529, 17.152], [-7.659, 5.502, 17.155], [-4.25, 5.468, 17.166], [-0.843, 5.481, 17.16], [-14.461, 2.517, 17.155], [-11.034, 2.527, 17.153], [-7.66, 2.497, 17.141], [-4.251, 2.462, 17.15], [-0.843, 2.477, 17.144], [-12.752, 0.88, 17.365], [-9.354, 0.887, 17.34], [-5.954, 0.842, 17.358], [-2.554, 0.832, 17.359], [-16.148, 0.874, 17.342], [-12.751, 3.909, 17.361], [-9.36, 3.876, 17.34], [-5.959, 3.829, 17.364], [-2.55, 3.819, 17.364], [-16.139, 3.864, 17.344], [-11.053, 4.049, 18.383], [-7.664, 4.02, 18.382], [-4.256, 3.982, 18.392], [-0.846, 3.996, 18.386], [-14.451, 4.038, 18.388], [-11.05, 1.049, 18.387], [-7.657, 1.026, 18.381], [-4.256, 0.992, 18.391], [-0.853, 1.004, 18.385], [-14.457, 1.039, 18.387], [-12.748, 4.201, 19.455], [-9.359, 4.191, 19.45], [-5.961, 4.146, 19.458], [-2.549, 4.128, 19.456], [-16.145, 4.159, 19.46], [-12.754, 1.195, 19.453], [-9.349, 1.192, 19.449], [-5.957, 1.149, 19.456], [-2.552, 1.134, 19.452], [-16.153, 1.163, 19.457], [-11.056, 5.567, 19.635], [-7.653, 5.544, 19.634], [-4.258, 5.508, 19.64], [-0.853, 5.52, 19.635], [-14.451, 5.558, 19.639], [-11.053, 2.572, 19.634], [-7.653, 2.541, 19.637], [-4.259, 2.505, 19.646], [-0.854, 2.518, 19.641], [-14.456, 2.556, 19.64], [-9.35, 2.712, 20.696], [-5.96, 2.665, 20.706], [-2.558, 2.647, 20.704], [-16.151, 2.678, 20.707], [-12.759, 2.718, 20.695], [-9.351, 5.715, 20.697], [-5.959, 5.672, 20.702], [-2.556, 5.656, 20.695], [-16.15, 5.685, 20.704], [-12.758, 5.722, 20.7], [-11.053, 2.893, 21.72], [-7.655, 2.837, 21.75], [-4.257, 2.79, 21.743], [-0.859, 2.795, 21.744], [-14.452, 2.845, 21.75], [-11.053, 5.869, 21.722], [-7.652, 5.853, 21.744], [-4.253, 5.808, 21.737], [-0.86, 5.814, 21.739], [-14.455, 5.86, 21.747], [-9.353, 4.234, 21.935], [-5.96, 4.189, 21.935], [-2.555, 4.173, 21.93], [-16.142, 4.201, 21.936], [-12.753, 4.238, 21.935], [-9.333, 1.236, 21.94], [-5.952, 1.19, 21.95], [-2.556, 1.169, 21.944], [-16.153, 1.202, 21.952], [-12.773, 1.242, 21.94]]}, "structure_relaxed_in_r2scan": {"lattice_angstrom": [[0.0, 6.001, 0.0], [-16.992, 0.0, 0.0], [-6.801, -1.36, 41.072]], "species": ["Nb", "Nb", "Nb", "Nb", "Nb", "Nb", "Nb", "Nb", "Nb", "Nb", "H", "H", "H", "H", "H", "H", "H", "H", "H", "H", "H", "H", "H", "H", "H", "H", "H", "H", "H", "H", "Nb", "Nb", "Nb", "Nb", "Nb", "Nb", "Nb", "Nb", "Nb", "Nb", "As", "As", "As", "As", "As", "As", "In", "In", "In", "In", "In", "In", "P", "In", "In", "P", "P", "P", "As", "As", "As", "As", "In", "In", "In", "In", "In", "P", "P", "In", "In", "In", "P", "P", "As", "As", "As", "As", "In", "In", "In", "In", "In", "P", "In", "P", "In", "P", "In", "P", "As", "As", "As", "As", "In", "In", "In", "In", "In", "P", "In", "P", "In", "P", "In", "P", "As", "As", "As", "As", "In", "In", "In", "In", "In", "P", "In", "P", "In", "P", "In", "P", "In", "In", "In", "In", "As", "As", "As", "As", "P", "P", "In", "In", "P", "P", "In", "In", "In", "In", "In", "In", "As", "As", "As", "As", "As", "As", "Nb", "Nb", "Nb", "Nb", "Nb", "Nb", "Nb", "Nb", "Nb", "Nb", "H", "H", "H", "H", "H", "H", "H", "H", "H", "H", "H", "H", "H", "H", "H", "H", "H", "H", "H", "H", "Nb", "Nb", "Nb", "Nb", "Nb", "Nb", "Nb", "Nb", "Nb", "Nb", "H", "H", "H", "H", "H", "H", "H", "H", "H", "H", "H", "H", "H", "H", "H", "H", "H", "H", "H", "H", "Nb", "Nb", "Nb", "Nb", "Nb", "Nb", "Nb", "Nb", "Nb", "Nb", "H", "H", "H", "H", "H", "H", "H", "H", "H", "H", "H", "H", "H", "H", "H", "H", "H", "H", "H", "H", "Nb", "Nb", "Nb", "Nb", "Nb", "Nb", "Nb", "Nb", "Nb", "Nb", "H", "H", "H", "H", "H", "H", "H", "H", "H", "H", "H", "H", "H", "H", "H", "H", "H", "H", "H", "H"], "cartesian_positions_angstrom": [[-4.245, 2.226, -18.232], [-11.048, 5.184, -18.118], [-14.439, 5.186, -18.121], [-11.033, 2.19, -18.169], [-14.451, 2.187, -18.172], [-7.667, 5.208, -18.114], [-0.826, 5.206, -18.112], [-0.855, 2.206, -18.143], [-7.64, 2.209, -18.143], [-4.243, 5.218, -18.095], [-12.744, 5.166, -17.108], [-9.36, 5.191, -17.122], [-16.126, 5.192, -17.122], [-5.959, 5.215, -17.085], [-2.531, 5.216, -17.086], [-12.743, 2.155, -17.073], [-5.928, 2.238, -17.073], [-2.564, 2.236, -17.072], [-9.353, 2.184, -17.052], [-16.135, 2.186, -17.054], [-4.248, 3.683, -16.907], [-4.246, 0.774, -16.919], [-14.431, 0.694, -16.868], [-11.055, 0.695, -16.868], [-11.036, 3.668, -16.859], [-14.45, 3.669, -16.863], [-7.608, 3.695, -16.825], [-0.884, 3.694, -16.825], [-7.65, 0.728, -16.831], [-0.846, 0.727, -16.833], [-12.744, 3.693, -15.835], [-9.328, 3.762, -15.825], [-16.154, 3.762, -15.825], [-12.741, 0.603, -15.825], [-5.888, 0.697, -15.847], [-2.606, 0.695, -15.847], [-16.121, 0.598, -15.824], [-9.368, 0.594, -15.822], [-2.643, 3.766, -15.798], [-5.853, 3.765, -15.796], [-4.246, 2.232, -14.308], [-4.25, 5.257, -14.33], [-11.106, 5.148, -14.213], [-14.382, 5.149, -14.216], [-7.665, 5.252, -14.232], [-0.825, 5.249, -14.232], [-0.92, 2.32, -13.879], [-7.571, 2.318, -13.879], [-14.5, 2.26, -13.862], [-10.982, 2.261, -13.861], [-4.246, 0.433, -11.909], [-12.742, 5.821, -11.762], [-1.926, 1.604, -11.598], [-8.486, 5.928, -11.632], [-0.007, 5.93, -11.629], [-6.567, 1.602, -11.596], [-10.667, 1.355, -11.515], [-14.817, 1.356, -11.514], [-4.248, 4.662, -9.761], [-12.742, 4.407, -9.554], [-8.537, 4.451, -9.497], [-16.948, 4.451, -9.496], [-2.157, 3.058, -9.52], [-6.338, 3.057, -9.52], [-10.633, 2.881, -9.491], [-14.852, 2.882, -9.491], [-4.247, 0.018, -7.489], [-6.343, 1.523, -7.447], [-2.152, 1.524, -7.447], [-12.743, 6.014, -7.453], [-0.023, 0.076, -7.426], [-8.471, 0.076, -7.426], [-10.624, 1.459, -7.384], [-14.862, 1.459, -7.384], [-12.744, 4.501, -5.309], [-8.496, 4.501, -5.309], [-4.248, 4.501, -5.309], [-16.992, 4.501, -5.309], [-14.868, 2.953, -5.309], [-10.62, 2.953, -5.309], [-6.372, 2.953, -5.309], [-2.124, 2.953, -5.309], [-12.744, 0.047, -3.186], [-14.868, 1.5, -3.186], [-8.496, 0.047, -3.186], [-10.62, 1.5, -3.186], [-4.248, 0.047, -3.186], [-6.372, 1.5, -3.186], [-16.992, 0.047, -3.186], [-2.124, 1.5, -3.186], [-12.744, 4.501, -1.062], [-8.496, 4.501, -1.062], [-4.248, 4.501, -1.062], [-16.992, 4.501, -1.062], [-14.868, 2.953, -1.062], [-10.62, 2.953, -1.062], [-6.372, 2.953, -1.062], [-2.124, 2.953, -1.062], [-12.744, 0.047, 1.062], [-14.868, 1.5, 1.062], [-8.496, 0.047, 1.062], [-10.62, 1.5, 1.062], [-4.248, 0.047, 1.062], [-6.372, 1.5, 1.062], [-16.992, 0.047, 1.062], [-2.124, 1.5, 1.062], [-12.744, 4.501, 3.186], [-8.496, 4.501, 3.186], [-4.248, 4.501, 3.186], [-16.992, 4.501, 3.186], [-14.868, 2.953, 3.186], [-10.62, 2.953, 3.186], [-6.372, 2.953, 3.186], [-2.124, 2.953, 3.186], [-12.744, 0.047, 5.309], [-14.868, 1.5, 5.309], [-8.496, 0.047, 5.309], [-10.62, 1.5, 5.309], [-4.248, 0.047, 5.309], [-6.372, 1.5, 5.309], [-16.992, 0.047, 5.309], [-2.124, 1.5, 5.309], [-14.835, 3.051, 7.379], [-10.655, 3.051, 7.379], [-6.35, 2.929, 7.407], [-2.148, 2.929, 7.408], [-0.035, 4.467, 7.407], [-8.463, 4.467, 7.406], [-4.249, 4.461, 7.44], [-12.745, 4.666, 7.584], [-2.17, 1.404, 9.427], [-6.33, 1.405, 9.426], [-8.524, 5.99, 9.516], [-16.968, 5.991, 9.516], [-15.04, 1.649, 9.496], [-10.453, 1.648, 9.494], [-4.251, 5.877, 9.651], [-12.746, 0.411, 9.743], [-16.061, 2.409, 11.77], [-2.488, 2.348, 11.759], [-6.01, 2.349, 11.758], [-9.431, 2.411, 11.768], [-16.169, 5.349, 12.13], [-9.324, 5.349, 12.129], [-2.612, 5.252, 12.123], [-5.88, 5.254, 12.118], [-12.746, 5.377, 12.218], [-12.743, 2.363, 12.183], [-14.355, 3.887, 13.684], [-11.134, 3.886, 13.682], [-0.866, 0.72, 13.725], [-7.633, 0.722, 13.723], [-11.113, 0.817, 13.736], [-14.372, 0.817, 13.74], [-0.84, 3.88, 13.717], [-4.247, 0.724, 13.724], [-7.656, 3.884, 13.712], [-4.25, 3.804, 13.735], [-9.352, 0.859, 14.721], [-16.137, 0.856, 14.723], [-16.107, 3.821, 14.72], [-9.382, 3.822, 14.718], [-5.955, 3.795, 14.761], [-2.544, 3.797, 14.764], [-2.557, 0.819, 14.765], [-5.94, 0.822, 14.761], [-12.742, 0.91, 14.811], [-12.744, 3.815, 14.799], [-0.855, 2.316, 14.95], [-7.641, 2.319, 14.948], [-11.065, 2.366, 14.962], [-14.425, 2.367, 14.963], [-4.248, 2.277, 14.972], [-11.033, 5.34, 14.974], [-14.459, 5.337, 14.974], [-0.865, 5.307, 15.018], [-7.632, 5.308, 15.014], [-4.248, 5.285, 15.005], [-12.749, 5.363, 15.983], [-16.135, 2.342, 16.036], [-9.354, 2.343, 16.035], [-16.162, 5.349, 16.005], [-9.325, 5.351, 16.004], [-5.959, 2.322, 16.067], [-2.54, 2.324, 16.069], [-2.553, 5.322, 16.021], [-5.944, 5.324, 16.015], [-12.746, 2.36, 16.127], [-14.453, 5.361, 17.067], [-11.04, 5.364, 17.066], [-7.641, 5.347, 17.078], [-4.248, 5.337, 17.086], [-0.855, 5.342, 17.083], [-14.457, 2.357, 17.094], [-11.035, 2.354, 17.098], [-7.658, 2.339, 17.073], [-4.249, 2.324, 17.077], [-0.84, 2.337, 17.075], [-12.746, 0.822, 17.285], [-9.342, 0.843, 17.268], [-5.943, 0.817, 17.273], [-2.552, 0.817, 17.275], [-16.152, 0.841, 17.267], [-12.747, 3.902, 17.28], [-9.345, 3.861, 17.261], [-5.949, 3.84, 17.269], [-2.547, 3.838, 17.274], [-16.144, 3.858, 17.262], [-11.045, 3.864, 18.322], [-7.644, 3.844, 18.313], [-4.248, 3.831, 18.31], [-0.852, 3.841, 18.319], [-14.448, 3.863, 18.322], [-11.042, 0.858, 18.337], [-7.637, 0.846, 18.328], [-4.245, 0.839, 18.33], [-0.862, 0.844, 18.328], [-14.453, 0.857, 18.332], [-12.745, 3.868, 19.388], [-9.344, 3.859, 19.386], [-5.942, 3.848, 19.393], [-2.554, 3.841, 19.4], [-16.151, 3.854, 19.394], [-12.749, 0.862, 19.395], [-9.338, 0.859, 19.394], [-5.941, 0.845, 19.397], [-2.555, 0.842, 19.403], [-16.154, 0.854, 19.396], [-11.048, 5.363, 19.579], [-7.637, 5.353, 19.573], [-4.245, 5.338, 19.568], [-0.861, 5.347, 19.573], [-14.452, 5.366, 19.58], [-11.044, 2.368, 19.57], [-7.64, 2.352, 19.57], [-4.246, 2.344, 19.569], [-0.861, 2.348, 19.573], [-14.452, 2.363, 19.572], [-9.342, 2.362, 20.633], [-5.943, 2.347, 20.638], [-2.556, 2.339, 20.647], [-16.152, 2.353, 20.639], [-12.748, 2.366, 20.629], [-9.341, 5.358, 20.647], [-5.942, 5.351, 20.651], [-2.552, 5.348, 20.654], [-16.154, 5.356, 20.655], [-12.75, 5.361, 20.645], [-11.046, 2.403, 21.678], [-7.645, 2.361, 21.698], [-4.254, 2.347, 21.694], [-0.853, 2.348, 21.695], [-14.446, 2.364, 21.696], [-11.045, 5.326, 21.683], [-7.642, 5.345, 21.701], [-4.248, 5.324, 21.696], [-0.856, 5.325, 21.699], [-14.452, 5.348, 21.701], [-9.337, 3.858, 21.9], [-5.943, 3.846, 21.886], [-2.554, 3.84, 21.885], [-16.153, 3.85, 21.889], [-12.753, 3.86, 21.898], [-9.333, 0.865, 21.872], [-5.958, 0.849, 21.892], [-2.552, 0.841, 21.894], [-16.138, 0.855, 21.894], [-12.759, 0.872, 21.869]]}}], "notes_on_the_results": {"notes": ["at electron barriers under 0.10 eV the Fermi level is inside r²SCAN's own conduction band, whose electrons may hold the barrier up", "the search could add or remove atoms at the chemical potentials given, as if from a reservoir, and the interface energy includes what that gained; had the two crystals been their only source, with pure elements left over or the alloy's proportions shifted, the same cells would give 1.42 J/m², or less if those elements reacted in turn"]}, "run_times": ["structure search with the learned potential PET-MAD, 7 runs (140 to 273 atoms): 1,166 to 2,533 s each on 16 vCPUs (AMD EPYC, Intel Xeon).", "r²SCAN relaxation in our DFT code (216 atoms): 399 s on 16 vCPUs (AMD EPYC).", "r²SCAN single point in our DFT code (216 atoms): 689 s on 16 vCPUs (AMD EPYC).", "r²SCAN relaxation in our DFT code (268 atoms): 559 s on 60 vCPUs (AMD EPYC).", "r²SCAN single point in our DFT code (268 atoms): 134 s on 60 vCPUs (Intel Xeon)."]}